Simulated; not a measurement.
{"formula": "Ca3Ni3Ga", "space_group": "Cmcm", "property": "plasma frequency and Fermi velocity", "method": {"name": "r²SCAN", "program": "The DFT code and BoltzTraP2 26.3.1", "known_error": "In our tests on 28 metals, its plasma frequencies missed the measured ones by 13% in the median and were mostly too high, most of all in the magnets Fe and FeSn, at 1.7 and 2.6 times the measured."}, "notes": ["BoltzTraP2 interpolated the bands from 2526 irreducible k-points. The sums over the Fermi surface are at 300 K, without spin–orbit coupling. The plasma frequency is Drude's, unscreened. All electrons are taken to have one mean free path λ, which isn't calculated. Correlations that make electrons heavier are left out."], "values": {"plasma_frequency_eV": 3.2, "rms_fermi_velocity_1e5_m_per_s": 3.91, "resistivity_times_mean_free_path_1e-16_ohm_m2": 20.1, "lowest_plasma_frequency_eV": 2.15, "highest_plasma_frequency_eV": 4.18, "resistivity_times_mean_free_path_along_best_axis_1e-16_ohm_m2": 13.2, "resistivity_times_mean_free_path_along_worst_axis_1e-16_ohm_m2": 35.7}, "structure": {"cell": {"a": 4.108, "b": 10.451, "c": 12.929}, "sites": [["Ca", "4c", 0, 0.0097, 0.25], ["Ca", "8f", 0, 0.276, 0.6061], ["Ni", "4c", 0, 0.3284, 0.25], ["Ni", "8f", 0, 0.4352, 0.0856], ["Ga", "4a", 0, 0, 0]], "relaxed_in": "r²SCAN", "starting_structure": "a calculated one from the Alexandria database"}, "ground_state": {"method": "r²SCAN", "program": "dft", "energy_above_hull_meV_per_atom": 16, "magnetic_order": "none"}, "notes_on_the_results": {"notes": ["The plasma frequency is 4.18 eV along a, 2.96 along c and 2.15 along b, with a root mean square of 3.20. On their own k-mesh, these sums have 0.51 states per eV and atom at the Fermi level.", "The resistivity times λ is 13.2 × 10⁻¹⁶ Ω m² along a, 21.7 along c and 35.7 along b, with a harmonic mean of 20.1."]}, "run_times": {"this_property": ["r²SCAN single point with band energies, 11 runs (14 atoms, 160 k-points): from 13 s (bands at 60 k-points) to 52 s (bands at 842 k-points) on 16 vCPUs (AMD EPYC), summing to 6.9 min.", "BoltzTraP2, band interpolation and Boltzmann transport, 5 runs (14 atoms): from 3 s (9 bands, 60 irreducible k-points) to 56 s (10 bands, 2,526 irreducible k-points) on 4 vCPUs (AMD EPYC), summing to 77 s.", "Together these used 1.9 vCPU-hours."]}}